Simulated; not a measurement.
{"formula": "Zr8O3N2", "space_group": "C2/m", "property": "optical response and colour of a metal", "method": {"name": "r²SCAN", "program": "dft", "known_error": "In our tests on 21 metals, its reflectance near 633 nm missed the measured one by 4 percentage points in the median, but by 19 to 28 in copper, TiN and AuAl₂, and in an earlier test by 38 in VN."}, "notes": ["The spectrum is that of independent particles, without local fields or spin–orbit coupling. The free electrons' damping isn't calculated, but taken as 0.1 eV. The transitions between bands are smeared by 0.1 eV, and their lifetimes, which would smooth peaks and dips, are left out.", "A reflectance is a flat surface's at normal incidence, and the colour is that of its mirror reflection in daylight. They and ε are means over polarisations. The film is free-standing and has that mean ε, and the sunlight is AM1.5G. The sphere is far smaller than the wavelength, and a value for a range is a mean over photon energy.", "The lowest plasmon is taken as the first energy at which ε₁ rises through zero with an ε₂ under 2, or under 5 if that zero is sharp. The strongest peak of energy loss can lie far higher. Over 8 eV ε₁ often grazes zero, so the plasmon can be many eV wide, and another zero could have counted. Its energy hasn't been tested against measurement."], "structure": {"cell": {"a": 10.509, "b": 6.49, "c": 5.663, "beta": 90.32}, "sites": [["Zr", "4i", 0.1308, 0, 0.3236], ["Zr", "4i", 0.3708, 0, 0.6709], ["Zr", "8j", 0.1284, 0.248, 0.8413], ["O", "2a", 0, 0, 0], ["O", "4h", 0, 0.245, 0.5], ["N", "4i", 0.2572, 0, 0.0035]], "relaxed_in": "r²SCAN", "starting_structure": "a calculated one from the Alexandria database"}, "values": {"unscreened_plasma_energy_of_free_electrons_eV": 1.75, "least_unscreened_plasma_energy_over_polarisations_eV": 1.5, "polarisation_of_plasmon_and_onset": "in the direction in which the crystal conducts best", "lowest_plasmon_eV": 14.58, "interband_onset_eV": null, "reflectance_percent": {"450 nm": 45, "550 nm": 46, "633 nm": 47, "650 nm": 47}, "permittivity_at_633_nm": {"ε1": 4.8, "ε2": 17}, "interband_ε2": {"0.5 eV": 52, "0.75 eV": 38, "1 eV": 27, "1.25 eV": 22, "1.5 eV": 19, "2 eV": 17, "3 eV": 13, "5 eV": 6.9}, "colour_CIELAB": {"L*": 74, "a*": 0, "b*": 2, "C*": 2}, "sunlight_absorbed_by_an_opaque_piece_percent": 50, "daylight_through_a_10_nm_film_percent": 28, "width_of_hyperbolic_range_eV": 0.0, "absorption_of_a_small_sphere_in_water_um2_per_um3": {"400 to 700 nm": 15, "700 to 1350 nm": 5.5}, "mean_interband_ε2_from_800_to_2500_nm": 30}, "ground_state": {"method": "r²SCAN", "program": "dft", "energy_above_hull_meV_per_atom": 56, "magnetic_order": "none"}, "notes_on_the_results": {"notes": ["The free electrons' plasma energy is 1.75 eV (2.1 at 4° from a, 1.6 nearly perpendicular to the ab plane and 1.5 along b). The plasmon is given for light polarised in the direction in which the crystal conducts best. That polarisation's ε₁ first rises through zero at 0.33 eV, but with an ε₂ of 105 that is too damped to count as a plasmon. The lowest zero that is sharp, or has little loss, is the plasmon at 14.58 eV.", "For light polarised in the direction in which the crystal conducts best, the ε₂ of the transitions between bands is already over 1 at 0.3 eV, the lowest energy that is looked at, so no onset is given. A clear window, in which it stays under 1 just above the plasmon, is looked for only where the plasmon lies under 5 eV.", "The absorption of a small sphere of it in water has no strong, clear peak between 0.5 and 5 eV, but rises to 56 μm² per μm³ by 5 eV. The sphere's plasmon needs ε₁ near −3.5 and a small ε₂.", "From 2.51 eV to 4.97 eV, ε₁ is negative for one polarisation and positive for another, and that is the widest of several such stretches. But to count as hyperbolic it has to be larger in size than ε₂ in both, and no such range is 0.05 eV wide. Within that stretch it comes nearest at 3.36 eV, where ε is −1.7 + 10i along a and 4.2 + 13i along b."]}, "run_times": {"this_property": ["r²SCAN single point with independent-particle optics (13 atoms, 300 k-points, 100 empty bands): 22 min on 16 vCPUs (AMD EPYC)."]}}